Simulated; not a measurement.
{"formula": "Zr5TiAl3", "space_group": "P6_3/mcm", "property": "Bader charges", "method": {"name": "r²SCAN, with Bader's analysis of the density", "program": "our DFT code", "known_error": "In our tests on over 100 crystals, our DFT code's and VASP's mean charges of an element differed by 0.01 e in the median, and by about 0.3 e at most, in perchlorates, where our DFT code's match a calculation with all the electrons."}, "notes": ["A Bader charge is not an oxidation state: in a salt it's usually smaller, and in an alloy it also counts how the atoms share the space.", "Our own script averages the atoms' charges, and gives any maximum of the density on a bond between two like atoms of a non-metal or metalloid to those atoms.", "Electrons between the atoms, as in an electride, count as an atom's unless the density has a maximum there.", "The remaining notes are on the crystal's structure and ground state.", "r²SCAN can give a metal moments that are too large, or that the real one lacks, and can choose the wrong order."], "values": {"mean_charges_e": {"Zr": 0.69, "Ti": 0.52, "Al": -1.32}, "mean_basin_volumes_Å3": {"Zr": 18.6, "Ti": 16.1, "Al": 23.8}}, "structure": {"cell": {"a": 8.428, "c": 5.876}, "sites": [["Zr", "4d", "1/3", "2/3", 0], ["Zr", "6g", 0.3188, 0, 0.25], ["Ti", "2b", 0, 0, 0], ["Al", "6g", 0.6567, 0, 0.25]], "relaxed_in": "r²SCAN", "starting_structure": "a calculated one from the Alexandria database"}, "ground_state": {"method": "r²SCAN", "program": "our DFT code", "energy_above_hull_meV_per_atom": 24, "magnetic_order": "antiferromagnetic"}, "run_times": {"this_property": ["Our DFT code, r²SCAN single point with Bader charges (36 atoms, 180 k-points, spin-polarised): 2.8 min on 16 vCPUs (AMD EPYC)."]}}